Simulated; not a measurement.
{"formula": "Tl3Pr2NdTe6", "space_group": "C2/m", "property": "band gap", "method": {"name": "HSE06, without phonons or spin–orbit coupling, but for the values that name the coupling", "program": "our DFT code", "known_error": "In our tests on six semiconductors with 4f electrons in the core, HSE06's gap was narrower than the measured one, mostly an edge of absorption, by 0.35 eV on average and by up to 0.6."}, "notes": ["Real 4f levels can lie within the gap, and absorb light below it.", "Coordinates of k are in the reciprocal axes of the conventional cell.", "The remaining notes are on the crystal's structure and ground state.", "Pr and Nd are calculated as trivalent, with their 4f electrons held in the core, so those moments and levels are left out. Their PAW files are pslibrary's, regenerated with an added f projector that was set by agreement with VASP.", "The ground state's values with spin–orbit coupling are our DFT code's without it, plus the changes that VASP finds in r²SCAN, since our DFT code can't add it with our PAW files that hold 4f electrons in the core."], "caution": "The crystal's structure or ground state is in some doubt; see the notes after the results.", "structure": {"cell": {"a": 7.881, "b": 13.651, "c": 8.49, "beta": 108.02}, "sites": [["Tl", "2a", 0, 0, 0], ["Tl", "4g", 0, 0.3328, 0], ["Pr", "4h", 0, 0.1666, 0.5], ["Nd", "2d", 0, 0.5, 0.5], ["Te", "4i", 0.2436, 0, 0.7251], ["Te", "8j", 0.2406, 0.3342, 0.7245]], "relaxed_in": "r²SCAN+rVV10", "starting_structure": "a calculated one from the Alexandria database"}, "values": {"band_gap_eV": 0.94, "gap_type": "indirect", "valence_top_at": "zone-boundary point k = (0, 0, 0.5)", "conduction_bottom_at": "zone-boundary point k = (0.5, 0.5, −0.5)", "least_direct_gap_eV": 1.81, "least_direct_gap_at": "zone-boundary point k = (0, 0, 0.5)", "band_gap_with_spin_orbit_eV": 0.83, "least_direct_gap_with_spin_orbit_eV": 1.64}, "ground_state": {"method": "r²SCAN+rVV10", "program": "our DFT code", "energy_above_hull_meV_per_atom": 0, "band_gap_eV": 0.72, "band_gap_with_spin_orbit_eV": 0.61, "magnetic_order_without_4f_moments": "none"}, "notes_on_the_results": {"notes": ["The gap with spin–orbit coupling is HSE06's, less the 0.11 eV that the coupling takes from the gap in VASP's r²SCAN on this structure. That is only an estimate, and may be too wide, since VASP's band edges weren't searched for. The least direct gap with it is estimated in the same way. The coupling can't be added in our DFT code, since our PAW files with 4f electrons in the core are only scalar-relativistic.", "The remaining notes are on the crystal's structure and ground state.", "The ground state's band edges weren't searched for again with spin–orbit coupling, so its gap with that may be too wide."]}, "run_times": {"this_property": ["Our DFT code, HSE06 single point with band energies (12 atoms, 36 k-points, bands at 5 k-points): 2.9 min on 32 vCPUs (Intel Xeon)."]}}